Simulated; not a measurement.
{"material": "amorphous Si₄₀Ge₇Te₅₃", "family": "infrared chalcogenide glasses", "design": {"base": "Te", "second": "Ge", "second_percent": 7, "third": "Si", "third_percent": 40, "fourth": null, "fourth_percent": 0}, "nominal_atomic_percent": {"Ge": 7.0, "Si": 40.0, "Te": 53.0}, "method": "One cell of this glass, which learned potentials quenched from the melt and DFT then relaxed. One cell's values scatter about the glass's. The melts were cooled under a load, which was chosen to bring six trial glasses near their measured densities. So fast a quench leaves more disorder than a real glass has, and the composition may really crystallise or unmix. VASP then calculated the cells in r²SCAN+rVV10 at one k-point, without spin. A cell counts as relaxed if no force is over 0.15 eV/Å. A learned potential proposes how the ions follow a strain or a field, and directions in which it slides are pinned. That can leave one cell's modulus a fifth too high. The moduli are Voigt's averages, an upper bound. Neighbours are counted within 0.4 Å of the sum of their covalent radii but not across four-membered rings, and their means are over the atoms. The mean bond length averages each kind of bond's median. The formation energy is from the elements' crystals and molecules, whose runs had their own cutoff and k-meshes, with no correction. The electrons' responses are plain r²SCAN's. The spectrum is of independent electrons on a finer mesh, with the empty bands raised by HSE06's shift. Tauc's line is fitted where α is 100,000 to 400,000 per cm. The index is at 1550 nm, from that spectrum alone. The index leaves out the defects' absorption, below the Tauc gap or under 0.25 eV in r²SCAN. A nearly gapless cell's index can be a fifth from the others'.", "check_against_measurements": {"summary": "Against measurements on chalcogenide films and glasses, this method's mean error, and its root-mean-square error in a change, were: density 3% low and 4% (32 cases, and 1 with no value); Young's modulus 14% low and 20% (32 cases); index 7% high and 11% (18 cases); dielectric constant κ 4% high and 24% (8 cases, and 2 with no value); Tauc gap 22% low and 29% (27 cases). Over amorphous materials of all sorts, they were 1% high and 2% for 50 bond lengths, and 1% high and 13% for 53 coordination numbers. Between like materials the Tauc gap did no better than predicting no change. There were too few cases to judge dielectric constant κ. No formation energy or thermal conductivity was compared.", "properties": {"density": {"bar": "met", "least_change_taken_as_resolved": "10%"}, "Young's modulus": {"bar": "missed, with an error in a change of 20%, against a bar of 13% and 44% for predicting no change", "least_change_taken_as_resolved": "22%"}, "refractive index": {"bar": "missed, with an error in a change of 11%, against a bar of 3.5% and 22% for predicting no change", "least_change_taken_as_resolved": "13%"}, "mean bond length": {"bar": "missed, with an error in a change of 2.7% among films, against a bar of 2% and 22% for predicting no change", "least_change_taken_as_resolved": "4%"}, "mean coordination number": {"bar": "missed, with an error in a change of 13% (15% among films), against a bar of 10% and 69% for predicting no change", "least_change_taken_as_resolved": "17%"}}, "failed": {"Tauc gap, between like materials": "an error in a change of 29%, against a bar of 9% and 24% for predicting no change"}}, "atoms_in_the_cell": {"Ge": 7, "Si": 40, "Te": 53}, "density_g_per_cm3": 4.279, "youngs_modulus_gpa": 24.962, "mean_coordination": 2.94, "mean_bond_length_angstrom": 2.507, "formation_energy_ev_per_atom": 0.061, "static_dielectric_constant": 11.291, "refractive_index": 3.152, "tauc_gap_ev": 1.136, "bulk_modulus_gpa": 18.204, "shear_modulus_gpa": 9.816, "electronic_dielectric_constant": 8.98, "hse06_gap_between_levels_at_gamma_ev": 0.946, "failures": [], "structure_from_the_learned_potential": {"cubic_cell_side_angstrom": 14.819, "positions_angstrom": {"Ge": [[11.234, 7.634, 7.492], [2.1, 11.504, 13.732], [12.751, 7.903, 13.238], [9.835, 8.126, 2.297], [12.582, 12.626, 5.858], [11.283, 1.558, 1.236], [5.575, 3.691, 6.486]], "Si": [[6.505, 12.939, 10.149], [8.194, 14.463, 13.665], [3.783, 10.218, 10.307], [0.499, 1.923, 1.447], [6.248, 12.942, 13.932], [12.258, 8.643, 1.916], [7.935, 1.772, 12.656], [4.152, 3.971, 4.572], [8.63, 0.72, 5.812], [0.56, 9.761, 14.428], [3.615, 6.132, 3.867], [11.303, 14.654, 2.852], [13.593, 1.129, 12.824], [0.619, 14.382, 1.716], [7.959, 9.632, 9.375], [5.408, 0.079, 7.206], [14.662, 6.916, 4.31], [7.103, 14.74, 8.84], [6.406, 4.245, 11.383], [11.066, 8.078, 5.131], [4.923, 6.931, 9.233], [5.659, 10.043, 1.02], [0.569, 2.13, 13.969], [14.077, 14.659, 8.151], [11.404, 1.275, 13.657], [1.188, 13.641, 14.341], [4.285, 11.598, 14.709], [13.975, 5.49, 7.739], [5.846, 7.676, 1.197], [5.125, 11.555, 8.867], [2.522, 5.556, 1.835], [0.018, 4.132, 10.95], [13.137, 8.753, 4.223], [0.547, 6.821, 2.06], [4.179, 12.681, 1.992], [2.286, 3.224, 2.371], [8.265, 0.163, 1.149], [14.138, 1.915, 10.703], [6.588, 8.026, 10.51], [12.241, 4.496, 8.934]], "Te": [[12.798, 12.668, 8.703], [4.043, 6.351, 14.742], [10.064, 3.192, 12.768], [2.071, 7.47, 5.41], [8.236, 7.26, 0.343], [13.974, 13.463, 12.885], [4.163, 5.062, 10.733], [5.177, 9.315, 12.204], [0.475, 8.166, 12.528], [1.08, 4.49, 13.238], [10.452, 9.481, 9.106], [12.212, 1.88, 9.013], [2.626, 0.744, 13.573], [1.136, 0.51, 9.697], [13.195, 3.001, 2.319], [11.06, 1.054, 5.061], [3.64, 13.082, 7.498], [9.303, 14.214, 7.852], [1.274, 4.665, 8.793], [9.336, 13.136, 2.514], [1.459, 9.19, 1.884], [5.37, 10.981, 3.376], [4.819, 2.825, 2.417], [13.305, 13.162, 2.489], [12.655, 5.314, 11.284], [6.115, 6.193, 7.153], [9.359, 9.788, 4.312], [7.727, 10.949, 14.705], [8.895, 2.51, 1.816], [1.864, 3.001, 4.864], [14.379, 10.63, 5.297], [5.893, 7.197, 3.666], [2.84, 8.327, 8.94], [8.098, 3.172, 6.101], [6.475, 14.509, 4.931], [2.406, 13.741, 3.416], [10.109, 5.337, 8.015], [8.012, 6.209, 11.571], [6.02, 3.124, 13.584], [6.626, 10.221, 7.317], [8.451, 11.596, 10.93], [10.255, 6.07, 3.833], [4.144, 2.136, 7.972], [13.126, 6.48, 0.806], [14.548, 14.555, 5.762], [13.441, 4.933, 5.369], [12.821, 10.318, 14.809], [10.507, 13.841, 12.915], [13.738, 7.926, 8.181], [5.077, 14.001, 11.862], [7.688, 2.209, 10.074], [1.887, 11.66, 11.12], [5.693, 14.645, 1.035]]}}, "structure_relaxed_by_dft": {"cubic_cell_side_angstrom": 14.824, "positions_angstrom": {"Ge": [[11.328, 7.796, 7.586], [2.11, 11.435, 13.772], [12.471, 8.006, 13.426], [9.427, 8.871, 2.235], [12.595, 12.532, 5.863], [11.318, 1.538, 1.199], [5.56, 3.67, 6.393]], "Si": [[6.501, 12.966, 10.175], [8.194, 14.358, 13.574], [3.854, 10.218, 10.319], [0.44, 1.895, 1.385], [6.249, 12.853, 13.854], [12.022, 8.791, 2.037], [7.955, 1.696, 12.622], [4.077, 3.966, 4.496], [8.675, 0.689, 5.776], [0.436, 9.787, 14.44], [3.522, 6.13, 3.798], [11.302, 14.601, 2.778], [13.613, 1.106, 12.716], [0.625, 14.351, 1.676], [8.074, 9.626, 9.49], [5.441, 0.036, 7.149], [14.611, 6.985, 4.307], [7.11, 14.729, 8.808], [6.394, 4.221, 11.347], [11.105, 8.633, 5.344], [4.977, 6.904, 9.197], [5.684, 9.882, 0.98], [0.542, 2.106, 13.909], [14.513, 14.202, 8.132], [11.467, 1.235, 13.636], [1.22, 13.602, 14.34], [4.356, 11.472, 14.647], [13.909, 5.546, 7.743], [5.932, 7.511, 1.116], [5.214, 11.53, 8.875], [2.412, 5.542, 1.784], [14.781, 4.125, 10.89], [13.153, 8.867, 4.231], [0.432, 6.82, 2.055], [4.186, 12.537, 1.947], [2.175, 3.223, 2.343], [8.275, 0.022, 1.051], [14.053, 1.921, 10.574], [6.641, 7.991, 10.487], [12.153, 4.576, 8.941]], "Te": [[12.948, 12.479, 8.76], [4.013, 6.264, 14.723], [10.088, 3.111, 12.728], [2.041, 7.469, 5.374], [8.304, 6.975, 0.441], [14.03, 13.45, 12.832], [4.162, 4.974, 10.617], [5.225, 9.25, 12.202], [0.143, 8.237, 12.509], [1.132, 4.419, 13.122], [10.559, 9.255, 9.577], [12.124, 2.039, 8.947], [2.651, 0.745, 13.666], [1.184, 0.52, 9.787], [13.195, 2.95, 2.405], [11.091, 0.988, 5.007], [3.704, 13.015, 7.483], [9.321, 14.204, 7.859], [1.227, 4.643, 8.72], [9.392, 13.005, 2.424], [1.417, 9.154, 1.84], [5.302, 10.789, 3.351], [4.687, 2.713, 2.374], [13.369, 13.154, 2.59], [12.656, 5.407, 11.286], [6.085, 6.184, 7.057], [10.195, 10.928, 5.396], [7.762, 10.886, 14.755], [8.867, 2.406, 1.709], [1.797, 2.965, 4.853], [14.497, 10.702, 5.235], [5.842, 7.087, 3.598], [2.915, 8.339, 8.925], [8.111, 3.146, 6.026], [6.551, 14.416, 4.897], [2.379, 13.55, 3.366], [10.11, 5.473, 7.886], [8.048, 6.129, 11.454], [6.097, 3.136, 13.582], [6.854, 10.277, 7.376], [8.478, 11.679, 10.961], [9.699, 6.953, 4.12], [4.099, 2.073, 7.852], [12.912, 6.546, 1.005], [0.004, 14.704, 5.844], [13.358, 5.024, 5.351], [12.753, 10.407, 0.055], [10.581, 13.779, 12.992], [13.85, 7.978, 8.249], [5.024, 14.023, 11.833], [7.719, 2.187, 10.036], [1.881, 11.547, 11.147], [5.701, 14.539, 0.96]]}}, "run_times": ["melt and quench on a learned NEP in LAMMPS, and an anneal on PET-MAD-S 1.6, 6 runs (100 atoms): 1,051 to 1,115 s each on 4 vCPUs (AMD EPYC).", "r²SCAN+rVV10 relaxation in VASP, 6 runs (100 atoms): 494 to 1,816 s each on 16 vCPUs (AMD EPYC, Intel Xeon).", "r²SCAN response to a field in VASP, 2 runs (100 atoms): 2,548 to 2,716 s each on 16 vCPUs (AMD EPYC).", "r²SCAN+rVV10 force constants in VASP, 2 runs (100 atoms): 511 to 1,283 s each on 16 vCPUs (AMD EPYC, Intel Xeon).", "r²SCAN+rVV10 elastic constants in VASP, 6 runs (100 atoms): 749 to 2,393 s each on 16 vCPUs (AMD EPYC, Intel Xeon).", "HSE06 levels in VASP, 4 runs (100 atoms): 180 to 1,010 s each on 16 vCPUs (AMD EPYC, Intel Xeon).", "r²SCAN optical spectrum in VASP, 4 runs (100 atoms): 507 to 895 s each on 16 vCPUs (AMD EPYC, Intel Xeon).", "r²SCAN response to a field in VASP, with no result, 2 runs: 141 to 190 s each on 16 vCPUs (AMD EPYC, Intel Xeon)."]}